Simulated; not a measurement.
{"formula": "Sc12Co6Ga", "space_group": "Im-3", "property": "relaxed structure and formation energy", "method": {"name": "r²SCAN", "program": "dft", "known_error": "On magnetic metals in our tests, it missed measured formation enthalpies by 0.08 eV per atom and volumes by 2% on average. Its competing phases and elements may have used any of our builds. Put on one zero, their energies agreed within 0.13 meV per atom in nine of ten, but about one magnetic run in fifty ended in another state."}, "notes": ["A learned potential took the relaxation's first steps, and DFT finished it. No distortion of lower symmetry was looked for, except any that an order of spins or orbitals brings, so the crystal may be unstable against one.", "The hull is built from a list of measured and predicted phases of these elements, in the same method. Most of those were relaxed by a learned potential and then loosely by DFT, which in a few left the potential's cell as it was.", "In our tests the cohesive energies of 22 transition metals missed by 0.4 eV per atom on average, and a compound carries its elements' errors in proportion.", "The states at the Fermi level are averaged over about 0.1 eV.", "The formation energy is relative to hcp Sc (ferromagnetic in r²SCAN, unlike the real metal; the moments lower that metal by about 40 meV per Sc atom), ferromagnetic fcc Co (lower in r²SCAN than its usual form) and α-Ga.", "Our list of phases has no other structure of this formula, so none was compared.", "r²SCAN puts the magnetic metals Cr, Fe and Co too low in energy beside many of their compounds, so one that has been made can seem unstable, most of all where that element is among its competing phases. In our tests, the formation energies of CoSb, Co₂P, Zr₂Co, HfCo₂, FeGe, FeSi and Cr₃Si lay about 0.1 to 0.2 eV per atom above measured ones, but those of Pt's alloys with Cr or Fe (CrPt₃, FePt, FePt₃ and Fe₃Pt) lay about as far below.", "r²SCAN can give a metal moments that are too large, or that the real one lacks, and can choose the wrong order."], "structure": {"cell": {"a": 8.928}, "sites": [["Sc", "24g", 0, 0.1944, 0.2938], ["Co", "12e", 0.12, 0, 0.5], ["Ga", "2a", 0, 0, 0]], "relaxed_in": "r²SCAN", "before_relaxation": {"source": "a calculated one from the Alexandria database", "space_group": "Im-3", "cell": {"a": 8.928}, "sites": [["Sc", "24g", 0, 0.1963, 0.2936], ["Co", "12e", 0.1207, 0, 0.5], ["Ga", "2a", 0, 0, 0]]}}, "values": {"formation_energy_eV_per_atom": -0.218, "energy_above_hull_meV_per_atom": 63, "cohesive_energy_eV_per_atom": 4.4, "band_gap_eV": 0.0, "states_at_fermi_level_per_eV_per_atom": 0.65, "unenhanced_sommerfeld_coefficient_mJ_per_K2_per_mol_of_atoms": 1.52, "density_g_per_cm3": 4.49, "volume_Å3_per_atom": 18.73, "magnetic_order": "ferrimagnetic", "kind_of_order_is_decided_in_this_method": true, "net_moment_μB_per_formula_unit": 0.89, "dimensions_of_bonding": 3, "is_polar": false, "nearest_neighbours_Å": {"Co–Co": 2.14, "Sc–Co": 2.48, "Sc–Ga": 3.15}, "neighbours": {"Sc": "4 Co (1 at 2.48, 2 at 2.75 and 1 at 3.14 Å), 1 Ga at 3.15 Å and 9 Sc (4 at 3.27, 4 at 3.29 and 1 at 3.47 Å)", "Co": "1 Co at 2.14 Å and 8 Sc (2 at 2.48, 4 at 2.75 and 2 at 3.14 Å)", "Ga": "12 Sc at 3.15 Å [icosahedron]"}, "lowest_mixture_of_other_formulas": [{"formula": "ScCo", "space_group": "Pm-3m", "share_of_atoms": 0.597, "formation_energy_eV_per_atom": -0.295, "structure_is_from": "the Materials Project"}, {"formula": "Sc8CoGa3", "space_group": "P6_3mc", "share_of_atoms": 0.21, "formation_energy_eV_per_atom": -0.498, "structure_is_by_analogy": true}, {"formula": "Sc", "share_of_atoms": 0.193}], "energy_above_that_mixture_meV_per_atom": 63}, "notes_on_the_results": {"notes": ["The relaxed crystal is itself among the listed phases, one from Alexandria."]}, "run_times": {"relaxation_and_ground_state": ["The learned potential PET-OMat, first guess at the structure, which DFT may not use (19 atoms): 7 s on 4 vCPUs (Intel Xeon).", "r²SCAN single point, 4 runs (19 atoms): from 14 s (5×5×5 k-mesh, light settings) to 31 s (108 k-points, spin-polarised, light settings) on 4 vCPUs (AMD EPYC), summing to 92 s.", "r²SCAN single point, 6 runs (spin-polarised): from 19 s (38 atoms, 54 k-points, light settings) to 1.9 min (38 atoms, 128 k-points) on 16 vCPUs, summing to 4.0 min.", "r²SCAN relaxation, 2 runs (spin-polarised, 5 steps): 19 s (19 atoms, 5×5×5 k-mesh) and 68 s (38 atoms, 54 k-points) on 16 vCPUs (AMD EPYC).", "r²SCAN single point (19 atoms, 5×5×5 k-mesh, spin-polarised, light settings): 4.6 min on 16 vCPUs (Intel Xeon).", "r²SCAN single point with band energies, 4 runs (19 atoms, 256 k-points, spin-polarised): from 37 s (bands at 42 k-points) to 46 s (bands at 57 k-points) on 16 vCPUs (AMD EPYC), summing to 2.7 min.", "Together these used 3.5 vCPU-hours."]}}